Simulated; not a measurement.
{"formula": "MgRuGe4", "space_group": "I4/mcm", "property": "electric field gradients and quadrupole couplings", "method": {"name": "r²SCAN", "program": "dft", "known_error": "In our tests on 74 crystals, 83 quadrupole couplings of various elements lay typically 10% from the measured ones, and within 25% four times in five, though small ones can be far off."}, "notes": ["The gradients are for atoms at rest. Vzz is the tensor's principal value of largest size. A coupling is the size of eQVzz/h, for the isotope's tabulated quadrupole moment Q (Stone, IAEA, INDC(NDS)-0833, 2021)."], "caution": "Some of these results are doubtful; see the notes after them.", "structure": {"cell": {"a": 6.203, "c": 10.557}, "sites": [["Mg", "4c", 0, 0, 0], ["Ru", "4a", 0, 0, 0.25], ["Ge", "16l", 0.1461, 0.6461, 0.1432]], "relaxed_in": "r²SCAN", "starting_structure": "a calculated one, made by putting other elements into a structure from the Materials Project or the Crystallography Open Database and relaxing it with the learned potential PET-OMat"}, "values": {"sites": {"Mg": {"Vzz_1e21_V_per_m2": -2.59, "asymmetry": 0.0, "Vzz_axis": "along c (towards a neighbouring Ru)", "isotope": "25Mg", "quadrupole_coupling_size_MHz": 12.4, "highest_NQR_line_MHz": 3.73}, "Ru": {"Vzz_1e21_V_per_m2": 0.62, "asymmetry": 0.0, "isotope": "101Ru", "quadrupole_coupling_size_MHz": 6.89, "highest_NQR_line_MHz": 2.07}, "Ge": {"Vzz_1e21_V_per_m2": 6.39, "asymmetry": 0.98, "isotope": "73Ge", "quadrupole_coupling_size_MHz": 30.3, "highest_NQR_line_MHz": 4.63}}}, "ground_state": {"method": "r²SCAN", "program": "dft", "energy_above_hull_meV_per_atom": 72, "magnetic_order": "none"}, "notes_on_the_results": {"notes": ["At Ru and Ge, a coarser mesh of k-points may change the gradient by up to a quarter, or by 0.04 × 10²¹ V/m² where it is small.", "Where the asymmetry is near 1, Vzz's sign and axis say little."]}, "run_times": {"this_property": ["r²SCAN single point with electric field gradients (12 atoms, 10×10×10 k-mesh): 10 s on 16 vCPUs (AMD EPYC).", "r²SCAN single point with electric field gradients (12 atoms, 432 k-points): 15 s on 4 vCPUs (AMD EPYC).", "Together these used 3.7 vCPU-minutes."]}}